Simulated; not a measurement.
{"formula": "LiUI6", "space_group": "P-31m", "property": "altermagnetism and spin splitting", "method": {"name": "r²SCAN+rVV10", "program": "dft", "known_error": "Its classing of a given order agreed with a second analysis for all 137 antiferromagnets in our tests, so it is as sure as the calculated order and structure."}, "notes": ["These values belong to the calculated collinear order, which may well not be the real one, and another order would have others.", "The values leave out spin–orbit coupling.", "The remaining notes are on the crystal's structure and ground state.", "A partly filled 5f shell has several states in r²SCAN, and a calculation can end in one that is up to 0.1 eV per atom above the lowest, with another gap and another ranking of the magnetic orders.", "The moments on uranium are the spins alone, without the orbital moment, which opposes the spin and is usually as large or larger. The real moments on uranium, and their order, may be quite different, or they may vanish.", "r²SCAN puts the filled 5f levels of uranium too high and the empty ones too low, so the real gap may be much wider than r²SCAN's, as it was by 1.5 to 2 eV in our tests of three dioxides.", "r²SCAN+rVV10 can choose the wrong magnetic order, or give one to a crystal that really has none."], "structure": {"cell": {"a": 7.243, "c": 7.032}, "sites": [["Li", "1a", 0, 0, 0], ["U", "1b", 0, 0, 0.5], ["I", "6k", 0.325, 0, 0.2532]], "relaxed_in": "r²SCAN+rVV10", "starting_structure": "a calculated one from the Alexandria database"}, "values": {"is_altermagnet": false, "largest_spin_moment_within_a_sphere_μB": 1.43}, "ground_state": {"method": "r²SCAN+rVV10", "program": "dft", "energy_above_hull_meV_per_atom": 0, "magnetic_order": "antiferromagnetic"}, "notes_on_the_results": {"notes": ["In the calculated order, spins are opposed in all of the U–U pairs at 7.03 Å and in 2/3 at 7.24 Å. The real crystal's pattern can be another.", "It isn't an altermagnet, since a translation takes one spin's atoms to the other's, which makes the two spins' bands the same at every k-point. None of the orders that were searched is one.", "The remaining notes are on the crystal's structure and ground state.", "The crystal's relaxation began in space group C2/m with 8 atoms in the primitive cell, and ended within 0.03 Å of the higher symmetry of space group P-31m."]}}